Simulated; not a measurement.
{"formula": "Ca2SbS", "space_group": "R-3m", "property": "electric field gradients and quadrupole couplings", "method": {"name": "r²SCAN+rVV10", "program": "dft", "known_error": "In our tests on 74 crystals, 83 quadrupole couplings of various elements lay typically 10% from the measured ones, and within 25% four times in five, though small ones can be far off."}, "notes": ["The gradients are for atoms at rest. Vzz is the tensor's principal value of largest size. A coupling is the size of eQVzz/h, for the isotope's tabulated quadrupole moment Q (Stone, IAEA, INDC(NDS)-0833, 2021).", "Spin–orbit coupling is left out, which can move the gradients at and beside Sb. In our tests it moved some heavy elements' by next to nothing, and Bi's in Bi₂Se₃ by over half."], "caution": "Some of these results are doubtful; see the notes after them.", "values": {"sites": {"Ca": {"Vzz_1e21_V_per_m2": -0.74, "asymmetry": 0.0, "isotope": "43Ca", "quadrupole_coupling_size_MHz": 0.734, "highest_NQR_line_MHz": 0.157}, "Sb": {"Vzz_1e21_V_per_m2": -29.7, "asymmetry": 0.0, "Vzz_axis": "along c", "isotope": "121Sb", "quadrupole_coupling_size_MHz": 390, "highest_NQR_line_MHz": 117}, "S": {"Vzz_1e21_V_per_m2": -0.15, "asymmetry": 0.0, "isotope": "33S", "quadrupole_coupling_size_MHz": 0.255, "highest_NQR_line_MHz": 0.128}}}, "structure": {"cell": {"a": 4.027, "c": 22.821}, "sites": [["Ca", "6c", 0, 0, 0.2378], ["Sb", "3a", 0, 0, 0], ["S", "3b", 0, 0, 0.5]], "relaxed_in": "r²SCAN+rVV10", "starting_structure": "a calculated one from the Alexandria database"}, "ground_state": {"method": "r²SCAN+rVV10", "program": "dft", "energy_above_hull_meV_per_atom": 108, "magnetic_order": "none"}, "notes_on_the_results": {"notes": ["By Löwdin's projections, Sb's p orbital along the axis of Vzz holds 1.50 electrons, and the two across it 1.19 each on average. These counts move charge from anions to cations, so they compare only between sites with like neighbours, and to about 0.03 electron. In our tests such counts followed large changes of a gradient, but not always those of about 10%.", "At Ca and S, a coarser mesh of k-points may change the gradient by up to a quarter, or by 0.04 × 10²¹ V/m² where it is small."]}, "run_times": {"this_property": ["r²SCAN+rVV10 single point with electric field gradients, 2 runs (4 atoms): 15 s (10,800 k-points) and 19 s (4,000 k-points) on 16 vCPUs (AMD EPYC).", "r²SCAN+rVV10 single point (4 atoms, 2,646 k-points): 9 s on 16 vCPUs (AMD EPYC).", "Together these used 11 vCPU-minutes."]}}